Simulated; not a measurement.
{"formula": "TaW", "space_group": "Pm-3m", "property": "surface energy and work function", "of": {"face": "(1 1 1)", "termination": "half a plane of W, with Ta at 0.93 Å beneath it as cut"}, "method": {"name": "r²SCAN on a slab", "program": "dft", "known_error": "In our r²SCAN tests, work functions were 0.2 eV too low on average and up to 0.7 (37 faces of 16 crystals), and five elements' mean surface energies within 21% of measurement; compounds' are untested."}, "notes": ["The surface stress is rough: in our test on one face of a metal, it went from 0.8 to 1.9 N/m with the mesh and the thickness.", "The cut leaves half of one plane on each side, and a face that ends in a whole plane can have very different values.", "The cut breaks 33.3 Ta–W (2.79 Å), 16.6 Ta–Ta (3.23 Å) and 16.6 W–W (3.23 Å) bonds per nm², for the two new faces together.", "The slab is bare and stoichiometric. A learned potential (PET-OMat) chose its cut and starting positions, from which r²SCAN relaxed it. A reconstruction may have been missed, and no other thickness was tried.", "The values leave out spin–orbit coupling."], "structure": {"cell": {"a": 3.227}, "sites": [["Ta", "1a", 0, 0, 0], ["W", "1b", 0.5, 0.5, 0.5]], "relaxed_in": "r²SCAN", "starting_structure": "a calculated one from the Open Quantum Materials Database", "slab": {"atoms": 32, "thickness_A": 14.9, "surface_cell": {"a": 4.56, "b": 7.9, "gamma": 90.0}}}, "values": {"surface_energy_J_per_m2": 3.48, "work_function_eV": 4.08, "tensile_surface_stress_averaged_over_directions_N_per_m": 2.5, "outer_atoms_move_out_from_slab_middle_A": {"W": -0.37}}, "ground_state": {"method": "r²SCAN", "program": "dft", "energy_above_hull_meV_per_atom": 9, "magnetic_order": "none"}, "notes_on_the_results": {"notes": ["Another cut of this face gives 3.53 J/m², as the mean of its two sides.", "The remaining notes are on the crystal's structure and ground state.", "The crystal lies 9 meV per atom above another structure of this formula, one from OQMD in space group Imma."]}, "run_times": {"this_property": ["The learned potential PET-OMat, first guess at the structure, which DFT may not use (2 atoms): 10 s on 4 vCPUs (AMD EPYC).", "The learned potential PET-OMat, screening and relaxations of candidate slabs, 3 runs (at most 112 atoms): from 26 s (1 face) to 49 s (7 faces) on 16 vCPUs (AMD EPYC), summing to 1.7 min.", "r²SCAN relaxation in a fixed cell, 5 runs (cell with vacuum): from 15 s (10 atoms, 144 k-points, 5 steps) to 34 s (32 atoms, 40 k-points, 5 steps) on 16 vCPUs (AMD EPYC), summing to 1.9 min.", "r²SCAN single point, 3 runs (cell with vacuum): from 19 s (14 atoms, 204 k-points) to 43 s (32 atoms, 84 k-points) on 16 vCPUs (AMD EPYC), summing to 90 s.", "r²SCAN single point, 7 runs: from 12 s (2 atoms, 6,069 k-points) to 49 s (4 atoms, 2,940 k-points) on 4 vCPUs (AMD EPYC), summing to 3.5 min.", "Together these used 96 vCPU-minutes.", "These runs were for 5 cuts of its faces together."]}}